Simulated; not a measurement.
{"formula": "CoI2", "space_group": "P-3m1", "property": "a calculation that gave no result", "of": "relaxed structure and ground state", "method": {"name": "r²SCAN", "program": "ABINIT 10.8.3", "in_general": "The crystal is relaxed with density functional theory in ABINIT, a plane-wave PAW code, using r²SCAN, a meta-GGA functional, with spin. DFT starts from a learned potential's guess (PET-MAD or PET-OMat) where that lies near the starting structure, and from the starting structure too where the guess goes far. A few collinear magnetic orders are tried wherever a moment survives, and the relaxation keeps the starting symmetry unless such an order lowers it. All this is at 0 K, for perfectly ordered crystals, without zero-point energy, spin–orbit coupling, a Hubbard U or long-range dispersion forces. ABINIT's PAW files are the JTH set, which was made with PBE."}, "notes": ["Its times may leave out other runs that it had begun."], "structure": {"relaxed_in": null, "starting_structure": "a calculated one from the Materials Project", "before_relaxation": {"space_group": "P-3m1", "cell": {"a": 3.892, "c": 6.634}, "sites": [["Co", "1a", 0, 0, 0], ["I", "2d", "1/3", "2/3", 0.2228]]}}, "notes_on_the_results": {"notes": ["The electrons did not reach self-consistency."]}, "run_times": {"this_calculation": ["ABINIT, r²SCAN single point, 12 runs (light settings): from 30 s (3 atoms, 75 k-points) to 4.7 h (12 atoms, 36 k-points, spin-polarised) on 16 vCPUs, summing to 8.9 h.", "The learned potential PET-OMat, finite-difference Hessian to precondition DFT's relaxation, 5 runs: from 8 s (3 atoms) to 12 s (6 atoms) on 4 vCPUs, summing to 47 s.", "ABINIT, r²SCAN relaxation, 4 runs (spin-polarised): from 19 min (3 atoms, 288 k-points, 8 steps) to 79 min (3 atoms, 243 k-points, 21 steps) on 16 vCPUs, summing to 2.7 h.", "ABINIT, r²SCAN single point, with its SCF unconverged, 9 runs (spin-polarised): from 23 min (6 atoms, 36 k-points, light settings) to 7.8 h (12 atoms, 60 k-points) on 16 vCPUs, summing to 37 h.", "ABINIT, check of an input that wasn't run, unfinished, 6 runs: 1 to 2 s each on 16 vCPUs (AMD EPYC), summing to 11 s.", "ABINIT, r²SCAN single point, unfinished (12 atoms, 48 k-points, spin-polarised, light settings): 8.0 h on 16 vCPUs (AMD EPYC).", "ABINIT, r²SCAN relaxation, with its SCF unconverged, 2 runs (12 atoms, 15 k-points, spin-polarised): 2.5 to 3.0 h each on 16 vCPUs (AMD EPYC).", "Together these used 988 vCPU-hours."]}}